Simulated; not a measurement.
{"formula": "Cd2Si2AsP3", "space_group": "C2", "property": "lattice thermal conductivity", "of": {"temperature_K": 300}, "method": {"name": "the phonons' Boltzmann equation with three-phonon, four-phonon and isotope scattering, and wave-like tunnelling between branches, on forces from r²SCAN", "program": "The DFT code, phono3py 4.13 and FourPhonon 1.3, with our own scripts for the force constants", "known_error": "In our test of r²SCAN near 300 K on 44 crystals that are bonded in three dimensions, it lay typically 13% above single crystals' measured values and 50% above polycrystals', and one in ten was off by a factor of 2."}, "notes": ["As and P are ordered here on sites with like surroundings, over which a real sample may mix them at random. The conductivity is the ordered model's. Scattering by disorder is left out, so the disordered alloy's may be several times lower, above all where it mixes unlike masses.", "The conductivity is a mean over directions, for the perfect lattice as it is at 0 K, whether or not that survives to this temperature.", "The force constants were fitted to the forces in 178 randomly displaced supercells, with Born charges found by perturbation theory with r²SCAN.", "The strongest bonds set the cubic forces' share, which says little of a loosely held atom.", "The carriers' medians are weighted by the heat that each mode carries, and that of the free path needn't be the product of the other two. These medians follow whichever modes still carry the heat, so more scattering can raise them.", "Branches are counted from the lowest at each wavevector.", "The phonons' mesh has 1,430 wavevectors, and a listed mode's share of the heat is that of all its equivalent wavevectors together. The modes nearest Γ also stand for the longer waves that the mesh misses, so their shares, and those of the lowest frequencies, depend on the mesh.", "Tunnelling between branches is in the conductivity, and is left out of the shares of the heat and of the medians.", "The grains' walls are taken to scatter every phonon. The values by axis within one grain have the bulk crystal's tunnelling.", "Wavevectors q are in the reciprocal axes of the conventional cell.", "The remaining notes are on the crystal's structure and ground state.", "The gap in r²SCAN is typically 20 to 30% too narrow, by our tests."], "values": {"conductivity_W_per_m_K": 10, "conductivity_by_axis_W_per_m_K": {"a": 9.9, "b": 10, "c": 10}, "isotopically_pure_conductivity_W_per_m_K": 10, "conductivity_in_100_nm_grains_W_per_m_K": 3.2, "conductivity_by_axis_within_one_100_nm_grain_W_per_m_K": {"a": 3.2, "b": 3.2, "c": 3.3}, "frequency_below_which_heat_is_carried_in_100_nm_grains_cm-1": {"50%": 54, "90%": 176}, "percent_of_heat_by_the_lowest_three_branches_in_100_nm_grains": 62, "lattice_thermal_diffusivity_mm2_per_s": 6.1, "isochoric_heat_capacity_MJ_per_m3_K": 1.64, "heat_carriers": {"median_free_path_nm": 370, "median_speed_km_per_s": 2.9, "median_lifetime_ps": 110, "percent_of_heat_capacity_that_carries_half_the_heat": 0.23}, "frequency_below_which_heat_is_carried_cm-1": {"50%": 33, "90%": 78}, "percent_of_heat_by_frequency_cm-1": {"0 to 20": 13, "20 to 40": 50, "40 to 60": 23, "60 to 80": 5, "80 to 100": 3, "100 to 120": 0, "120 to 140": 0, "140 to 160": 1, "over 160": 5}, "percent_of_heat_by_branch": {"1": 36, "2": 29, "3": 22, "4": 2, "5": 3, "6": 2, "7 to 24": 7}, "modes_that_carry_the_most_heat": [{"branch": 3, "at": "q = (0, 1/13, 0)", "equivalent_wavevectors": 2, "frequency_cm-1": 24, "speed_km_per_s": 5.3, "lifetime_ps": 290, "percent_of_heat": 3.8}, {"branch": 3, "at": "q = (0, 0, 1/11)", "equivalent_wavevectors": 2, "frequency_cm-1": 33, "speed_km_per_s": 5.4, "lifetime_ps": 180, "percent_of_heat": 3.4}, {"branch": 1, "at": "q = (0, 0, 1/11)", "equivalent_wavevectors": 2, "frequency_cm-1": 16, "speed_km_per_s": 3.3, "lifetime_ps": 450, "percent_of_heat": 3.2}, {"branch": 2, "at": "q = (0, 1/13, 0)", "equivalent_wavevectors": 2, "frequency_cm-1": 16, "speed_km_per_s": 3.4, "lifetime_ps": 570, "percent_of_heat": 3.2}, {"branch": 2, "at": "q = (0, 1/13, 1/11)", "equivalent_wavevectors": 4, "frequency_cm-1": 22, "speed_km_per_s": 3.5, "lifetime_ps": 200, "percent_of_heat": 2.6}, {"branch": 1, "at": "q = (1/5, 0, 0)", "equivalent_wavevectors": 2, "frequency_cm-1": 21, "speed_km_per_s": 3.3, "lifetime_ps": 360, "percent_of_heat": 2.6}, {"branch": 1, "at": "q = (0, 1/13, 1/11)", "equivalent_wavevectors": 4, "frequency_cm-1": 21, "speed_km_per_s": 2.7, "lifetime_ps": 330, "percent_of_heat": 2.5}, {"branch": 3, "at": "q = (1/5, 0, −1/11)", "equivalent_wavevectors": 2, "frequency_cm-1": 35, "speed_km_per_s": 5.1, "lifetime_ps": 140, "percent_of_heat": 2.5}], "heat_capacity_weighted_anharmonic_linewidth_percent_of_frequency": 0.94, "cubic_forces_at_classical_thermal_displacements_percent_of_harmonic": 17, "four_phonon_percent_of_heat_carrying_phonons_scattering": 9, "tunnelling_percent_of_conductivity": 1}, "structure": {"cell": {"a": 12.007, "b": 5.73, "c": 5.77, "beta": 118.15}, "sites": [["Cd", "4c", 0.1289, 0, 0.8713], ["Si", "4c", 0.1271, 0.4871, 0.3822], ["As", "2a", 0, 0.7016, 0], ["P", "2b", 0, 0.2861, 0.5], ["P", "4c", 0.2497, 0.2394, 0.2969]], "relaxed_in": "r²SCAN", "starting_structure": "a calculated one from the Open Quantum Materials Database"}, "ground_state": {"method": "r²SCAN", "program": "dft", "energy_above_hull_meV_per_atom": 3, "magnetic_order": "none"}, "notes_on_the_results": {"notes": ["The conductivity would be 10% higher without four-phonon scattering, and unchanged in the relaxation-time approximation.", "Our own correction for the longest sound waves, which phono3py's mesh samples poorly, gives 19% of the conductivity.", "By the fitted force constants, the lowest optical mode at Γ is 64 cm⁻¹, with 77% of its kinetic energy on Cd and 11% on P; and the lowest mode of the waves that double the cell, at the zone-boundary point q = (1, 0, 0), is 50 cm⁻¹, with 75% of its kinetic energy on Cd and 19% on As.", "A separate calculation of its harmonic spectrum, by frozen waves, found no imaginary mode at its own wavevectors."]}, "run_times": {"this_property": ["Drawing of randomly displaced supercells: 1 s on 4 vCPUs (AMD EPYC).", "r²SCAN single point, 64 runs: from 8 s to 22 s (both of those: 40 atoms, 9 k-points) on 16 vCPUs, summing to 13 min.", "r²SCAN single point, 118 runs: from 12 s (24 atoms, 12 k-points) to 39 s (32 atoms, 12 k-points) on 4 vCPUs (AMD EPYC), summing to 47 min.", "r²SCAN DFPT permittivity and Born charges with their ground state (8 atoms, 96 k-points, further k-points of its own for the field's response): 41 s on 16 vCPUs (AMD EPYC).", "phono3py and FourPhonon, phonon Boltzmann transport with three-phonon scattering and randomly sampled four-phonon processes, after a fit of force constants to given forces (8 atoms, 1,430 three-phonon q-points): 5.9 min on 16 vCPUs (AMD EPYC).", "Together these used 8.3 vCPU-hours."]}}